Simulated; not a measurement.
{"material": "amorphous SiO₂/largely crystalline HfO₂ with an oxide layer of 50% Cs and 50% Te", "family": "dipole layers between amorphous silica and largely crystalline hafnia", "design": {"dopant": "Te", "codopant": "Cs", "share": 50}, "added_cations_1e14_per_cm2": {"Cs": 3.63, "Te": 3.63}, "method": "Learned potentials made this structure. NEP89 quenched the two films, and PET-MAD relaxed them, and then, with every mass set to 25 u, melted the middle of the stack at 5000 K, held it at 3200 K for 4.5 ps, cooled it to 1400 K in 9 ps and then to 100 K, and relaxed it. r²SCAN at 500 eV (PAW, Γ point, dipole correction) then relaxed it for up to 12 steps, towards 0.12 eV/Å. Atoms tagged 0 stayed where the potentials put them, and those tagged 2 moved as one body. The undoped stacks' and crystalline oxides' values were calculated beforehand in the DFT code, with the same PAW files. A threshold shift is the vacuum step of a blank, which is the same stack with a layer of HfO₂, less this stack's.", "check_against_measurements": "This method missed its check: for six elements, differences between mean shifts were 0.32 V off, where 0.25 was allowed and predicting no change gives 0.44. That supports a large change's direction, and not its size. The other quantities are unchecked. No measured shift was compared for Cs. No measured shift was compared for Te.", "limits": "There is no silicon channel, gate metal or fixed charge, and the layer was put at the interface by hand. The potentials have no explicit long-range electrostatics. PET-MAD's energies favour large dipoles more than r²SCAN's do, so it probably exaggerates differences between layers. The slab's free faces can set its gap. The melt's height is fixed by an assumed volume for each oxide, which the added thickness mostly repeats.", "note": "This is one small glass. Its step scatters from glass to glass by 0.6 to 1.2 V, depending on the layer, so only the mean of many is a prediction. A state's shares are as the DFT code divides it among the atoms, and another division would give other shares.", "zero_of_the_shifts": "The blank only adds HfO₂ to HfO₂, which should shift nothing, yet its vacuum step lies 0.26 ± 0.05 V from that of the stack with no layer, for an unknown cause. So the zero of these shifts is unsure by about that much, and those from the blank were mostly more negative than the measured ones.", "threshold_shift_of_all_cells_V": {"mean": -1.445, "standard_error": 0.093, "cells": 127, "mean_from_the_stack_with_no_layer": -1.183}, "r2SCAN": {"vacuum_step_hafnia_less_silica_eV": -0.51, "slab_gap_eV": 2.991, "highest_filled_state_shares": {"O": 0.78, "Si": 0.0, "Hf": 0.01, "Cs": 0.01, "Te": 0.2}, "lowest_empty_state_shares": {"O": 0.4, "Si": 0.0, "Hf": 0.06, "Cs": 0.02, "Te": 0.51}, "threshold_shift_V": -0.635, "largest_force_left_eV_per_angstrom": 0.429, "dopants": {"Cs": {"effective_coordination_number": 5.4, "oxygen_bond_angstrom": 3.134, "share_of_its_oxygens_on_Si": 0.42, "share_of_its_oxygens_on_Hf": 0.47}, "Te": {"effective_coordination_number": 3.23, "oxygen_bond_angstrom": 1.913, "share_of_its_oxygens_on_Si": 0.0, "share_of_its_oxygens_on_Hf": 0.75}}, "Si_O_Si_bridges": 47, "oxygens_on_one_Si": 2, "O_O_bonds": 0}, "structure_from_the_learned_potentials": {"cell_angstrom": [10.5, 10.5, 30.0], "elements": "O O O O O O O O O Si O O Si Si O Si Si Si O O O O O O O Si O O O O O Si O O O O O O O O O O Si Si Si O Si O O O Si O O O Si Si O O Si Si Si O Si O Si Si O O Si O Si Si O Hf O O Hf Hf Hf O O Hf Hf O O O O Hf O O O O Hf Hf Hf Hf Hf O O O O Hf Hf O O O Hf O Hf O O O Hf Hf O O Hf O O Hf O Hf O O O Hf Hf O O O O O O Hf O O O O O O O O O O Cs Cs O O Te O O Te Te O O Cs Te O O O O Cs", "tags": "011011101101010001010010001001110010000111001101111111010001000001001111211122121221111211221111112221122222122211212222221212211111221222121111111111111111111111", "positions_angstrom": [[2.528, 2.356, 7.657], [2.773, 7.955, 10.976], [9.254, 0.159, 10.516], [9.384, 2.866, 5.384], [2.647, 2.448, 12.203], [0.438, 3.927, 11.879], [9.525, 9.463, 12.827], [5.701, 1.542, 8.042], [4.201, 1.977, 10.149], [1.684, 7.851, 9.792], [9.777, 0.232, 5.654], [0.836, 6.594, 10.34], [1.121, 2.605, 8.431], [9.461, 0.414, 12.111], [4.651, 5.591, 5.115], [5.046, 5.304, 8.269], [5.757, 1.38, 6.43], [9.821, 9.456, 9.622], [10.267, 6.33, 7.47], [8.137, 1.335, 12.578], [6.161, 8.542, 7.772], [0.676, 4.146, 8.275], [4.905, 8.375, 12.283], [8.3, 8.687, 6.103], [2.06, 7.514, 8.255], [2.782, 2.344, 6.039], [3.396, 10.495, 11.726], [6.246, 7.569, 5.329], [6.214, 5.723, 7.237], [9.174, 8.028, 9.992], [0.924, 9.281, 9.824], [9.742, 6.639, 10.594], [2.756, 3.814, 5.351], [6.211, 10.37, 5.955], [6.79, 2.057, 10.391], [10.495, 1.789, 7.59], [9.468, 9.701, 8.109], [2.093, 6.323, 5.945], [4.251, 1.66, 5.816], [4.601, 9.209, 9.734], [1.199, 2.142, 9.973], [6.646, 7.77, 10.417], [6.706, 8.83, 6.275], [8.045, 3.649, 5.971], [3.9, 9.074, 11.203], [7.024, 4.355, 17.433], [3.29, 5.213, 5.933], [7.395, 7.981, 13.013], [0.298, 1.266, 12.339], [4.79, 6.63, 9.145], [3.868, 1.547, 11.676], [5.533, 4.029, 9.155], [6.633, 10.104, 11.503], [9.478, 6.742, 12.18], [1.117, 7.121, 6.984], [6.725, 1.181, 11.768], [1.428, 1.684, 5.39], [7.371, 4.934, 5.143], [9.78, 4.975, 8.236], [1.064, 2.539, 11.584], [6.162, 5.963, 5.632], [6.855, 2.518, 5.994], [9.676, 9.382, 6.538], [8.59, 4.231, 7.411], [10.389, 1.69, 5.958], [5.599, 8.044, 9.188], [3.717, 4.89, 7.463], [0.492, 8.458, 6.292], [6.469, 8.538, 11.847], [9.152, 5.398, 9.704], [5.548, 2.412, 9.377], [9.041, 7.933, 13.294], [3.564, 9.104, 24.885], [3.634, 4.297, 19.533], [0.117, 2.835, 20.957], [3.697, 8.031, 20.503], [1.815, 2.703, 24.455], [1.815, 7.952, 24.453], [10.484, 4.3, 19.527], [7.066, 6.663, 24.822], [5.284, 10.22, 19.583], [3.564, 5.288, 23.355], [5.315, 7.951, 24.454], [1.831, 5.475, 19.308], [0.071, 8.048, 21.135], [3.962, 8.649, 17.449], [0.047, 5.556, 21.183], [0.068, 0.038, 23.354], [1.634, 8.305, 19.127], [7.178, 0.292, 21.152], [0.062, 3.853, 24.879], [5.313, 9.418, 23.066], [1.84, 1.621, 20.796], [5.329, 1.496, 20.708], [5.32, 6.871, 20.802], [0.064, 9.501, 19.733], [7.079, 4.244, 19.467], [8.978, 8.365, 19.157], [0.066, 6.664, 24.821], [3.566, 1.413, 24.828], [1.815, 4.167, 23.063], [7.285, 9.712, 19.203], [3.372, 9.647, 19.174], [8.817, 9.422, 23.062], [1.817, 1.441, 22.873], [8.818, 6.693, 22.867], [8.815, 2.701, 24.448], [0.066, 9.105, 24.879], [8.802, 1.722, 20.742], [7.062, 3.852, 24.875], [5.311, 1.439, 22.867], [7.066, 1.412, 24.818], [8.784, 6.967, 20.693], [1.83, 6.927, 20.704], [5.315, 6.69, 22.87], [5.407, 0.211, 15.91], [5.313, 2.702, 24.449], [8.814, 4.17, 23.06], [8.82, 1.442, 22.866], [0.064, 5.287, 23.353], [1.817, 6.689, 22.87], [7.065, 0.036, 23.353], [0.087, 0.311, 21.293], [3.565, 3.854, 24.881], [3.689, 1.068, 17.932], [7.064, 5.287, 23.353], [3.565, 0.036, 23.359], [6.785, 8.77, 17.452], [3.448, 0.28, 21.174], [7.101, 5.556, 21.195], [3.544, 5.558, 21.238], [5.283, 2.947, 19.106], [1.818, 9.416, 23.061], [8.816, 7.954, 24.45], [6.909, 8.052, 20.509], [3.564, 6.662, 24.825], [0.065, 1.412, 24.825], [5.312, 4.168, 23.059], [3.296, 4.053, 17.324], [7.065, 9.103, 24.878], [8.82, 3.107, 19.224], [5.863, 6.6, 15.974], [9.488, 7.537, 14.723], [0.377, 3.978, 17.319], [8.75, 2.063, 15.962], [7.227, 4.683, 12.145], [1.634, 0.306, 19.226], [6.995, 2.778, 20.944], [7.579, 5.784, 16.282], [7.698, 4.676, 14.824], [3.578, 2.81, 20.931], [5.332, 1.707, 17.177], [1.894, 2.833, 17.213], [6.841, 1.054, 18.107], [5.322, 1.683, 12.482], [1.087, 6.934, 16.626], [5.399, 8.682, 16.191], [8.848, 5.594, 19.236], [1.818, 2.922, 19.12], [5.277, 5.534, 19.308], [9.039, 0.366, 19.227], [2.302, 5.602, 12.961]]}, "structure_after_r2SCAN": {"cell_angstrom": [10.5, 10.5, 30.0], "elements": "O O O O O O O O O Si O O Si Si O Si Si Si O O O O O O O Si O O O O O Si O O O O O O O O O O Si Si Si O Si O O O Si O O O Si Si O O Si Si Si O Si O Si Si O O Si O Si Si O Hf O O Hf Hf Hf O O Hf Hf O O O O Hf O O O O Hf Hf Hf Hf Hf O O O O Hf Hf O O O Hf O Hf O O O Hf Hf O O Hf O O Hf O Hf O O O Hf Hf O O O O O O Hf O O O O O O O O O O Cs Cs O O Te O O Te Te O O Cs Te O O O O Cs", "tags": "011011101101010001010010001001110010000111001101111111010001000001001111211122121221111211221111112221122222122211212222221212211111221222121111111111111111111111", "positions_angstrom": [[2.528, 2.356, 7.657], [2.761, 7.944, 10.971], [9.239, 0.138, 10.524], [9.384, 2.866, 5.384], [2.635, 2.445, 12.202], [0.371, 3.889, 12.032], [9.516, 9.448, 12.833], [5.701, 1.542, 8.042], [4.207, 1.985, 10.153], [1.665, 7.828, 9.799], [9.777, 0.232, 5.654], [0.808, 6.577, 10.338], [1.121, 2.605, 8.431], [9.452, 0.405, 12.117], [4.651, 5.591, 5.115], [5.046, 5.304, 8.269], [5.757, 1.38, 6.43], [9.806, 9.438, 9.625], [10.267, 6.33, 7.47], [8.123, 1.321, 12.584], [6.161, 8.542, 7.772], [0.676, 4.146, 8.275], [4.89, 8.395, 12.284], [8.3, 8.687, 6.103], [2.06, 7.514, 8.255], [2.782, 2.344, 6.039], [3.37, 10.495, 11.705], [6.246, 7.569, 5.329], [6.214, 5.723, 7.237], [9.155, 8.005, 9.962], [0.904, 9.261, 9.832], [9.709, 6.614, 10.571], [2.756, 3.814, 5.351], [6.211, 10.37, 5.955], [6.792, 2.052, 10.389], [10.495, 1.789, 7.59], [9.468, 9.701, 8.109], [2.093, 6.323, 5.945], [4.251, 1.66, 5.816], [4.586, 9.207, 9.726], [1.174, 2.204, 9.992], [6.632, 7.769, 10.412], [6.706, 8.83, 6.275], [8.045, 3.649, 5.971], [3.882, 9.071, 11.194], [4.862, 3.99, 17.991], [3.29, 5.213, 5.933], [7.373, 7.99, 13.019], [0.3, 1.234, 12.326], [4.768, 6.638, 9.122], [3.856, 1.548, 11.673], [5.533, 4.025, 9.134], [6.63, 10.096, 11.482], [9.427, 6.73, 12.15], [1.117, 7.121, 6.984], [6.717, 1.171, 11.754], [1.428, 1.684, 5.39], [7.371, 4.934, 5.143], [9.78, 4.975, 8.236], [1.048, 2.549, 11.624], [6.162, 5.963, 5.632], [6.855, 2.518, 5.994], [9.676, 9.382, 6.538], [8.59, 4.231, 7.411], [10.389, 1.69, 5.958], [5.59, 8.042, 9.186], [3.717, 4.89, 7.463], [0.492, 8.458, 6.292], [6.45, 8.532, 11.84], [9.143, 5.369, 9.691], [5.555, 2.42, 9.382], [9.017, 7.923, 13.262], [1.369, 8.708, 25.495], [1.443, 3.894, 20.146], [-2.077, 2.445, 21.558], [1.513, 7.63, 21.127], [-0.38, 2.307, 25.065], [-0.38, 7.556, 25.062], [8.291, 3.902, 20.128], [4.872, 6.267, 25.431], [3.092, 9.825, 20.202], [1.369, 4.892, 23.964], [3.12, 7.556, 25.063], [-0.348, 5.061, 19.93], [-2.126, 7.65, 21.749], [1.79, 8.232, 18.111], [-2.149, 5.163, 21.778], [-2.126, -0.357, 23.964], [-0.546, 7.902, 19.755], [4.989, -0.103, 21.755], [-2.132, 3.458, 25.488], [3.119, 9.023, 23.675], [-0.364, 1.218, 21.41], [3.14, 1.089, 21.329], [3.125, 6.465, 21.414], [-2.134, 9.088, 20.344], [4.902, 3.856, 20.07], [6.766, 7.963, 19.777], [-2.129, 6.268, 25.431], [1.371, 1.018, 25.437], [-0.379, 3.772, 23.673], [5.085, 9.315, 19.805], [1.169, 9.252, 19.81], [6.622, 9.027, 23.671], [-0.378, 1.045, 23.483], [6.623, 6.298, 23.477], [6.62, 2.305, 25.058], [-2.129, 8.71, 25.489], [6.612, 1.319, 21.343], [4.867, 3.456, 25.484], [3.117, 1.044, 23.477], [4.871, 1.017, 25.428], [6.584, 6.567, 21.304], [-0.362, 6.526, 21.32], [3.12, 6.295, 23.479], [3.202, -0.183, 16.57], [3.118, 2.306, 25.058], [6.619, 3.775, 23.67], [6.626, 1.047, 23.475], [-2.13, 4.892, 23.963], [-0.377, 6.294, 23.48], [4.87, -0.36, 23.962], [-2.11, -0.083, 21.897], [1.37, 3.459, 25.49], [1.501, 0.676, 18.56], [4.869, 4.892, 23.963], [1.37, -0.359, 23.968], [4.574, 8.356, 18.04], [1.246, -0.12, 21.776], [4.906, 5.154, 21.8], [1.356, 5.152, 21.842], [3.1, 2.523, 19.665], [-0.377, 9.02, 23.671], [6.621, 7.558, 25.059], [4.701, 7.651, 21.109], [1.37, 6.267, 25.435], [-2.13, 1.017, 25.434], [3.118, 3.773, 23.668], [1.107, 3.619, 17.928], [4.871, 8.708, 25.488], [6.627, 2.701, 19.815], [3.769, 6.196, 16.414], [9.479, 7.426, 14.657], [-1.799, 3.54, 17.924], [6.563, 1.752, 16.719], [7.962, 4.387, 13.299], [-0.575, -0.086, 19.832], [4.79, 2.386, 21.525], [5.45, 5.48, 16.948], [5.981, 4.515, 15.463], [1.402, 2.405, 21.528], [3.134, 1.351, 17.834], [-0.289, 2.395, 17.844], [4.651, 0.662, 18.714], [5.313, 1.647, 12.49], [-0.528, 6.39, 17.138], [3.163, 8.345, 16.81], [6.643, 5.189, 19.845], [-0.365, 2.518, 19.736], [3.089, 5.116, 19.916], [6.846, -0.036, 19.834], [2.013, 5.789, 13.401]]}, "run_times": ["melt and quench of 2 cells with the learned potential PET-MAD, 64 runs (162 atoms): 2,031 to 5,428 s each on 4 vCPUs (AMD EPYC, Intel Xeon).", "r²SCAN relaxation, 127 runs (162 atoms): 138 to 1,164 s each on 16 vCPUs (AMD EPYC, Intel Xeon).", "HSE06 single point, 4 runs (162 atoms): 661 to 1,314 s each on 16 vCPUs (AMD EPYC, Intel Xeon)."]}